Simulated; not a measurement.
{"formula": "YbHgO2", "space_group": "R-3m", "property": "band gap", "method": {"name": "HSE06, without phonons or spin–orbit coupling", "program": "dft", "known_error": "In our tests HSE06 left no gap in two magnets that are measured to have one of about 1 eV or more."}, "notes": ["The calculation keeps the crystal's symmetry, so it could miss a gap that needs orbitals or charges to order, or atoms to pair.", "The remaining notes are on the crystal's structure and ground state.", "r²SCAN binds trivalent Yb too weakly, by about 0.6 eV for each Yb atom beyond its usual error, and divalent YbCl₂ by 0.4, in our tests against measurement. It also puts Yb's filled 4f levels too high, which narrows the gap of a compound of divalent Yb or closes it.", "r²SCAN can give a metal moments that are too large, or that the real one lacks, and can choose the wrong order."], "caution": "The crystal's structure or ground state is in some doubt; see the notes after the results.", "values": {"band_gap_eV": 0.0, "sizes_of_the_largest_moments_within_atomic_spheres_μB": {"Yb": 0.97}}, "structure": {"cell": {"a": 3.416, "c": 20.039}, "sites": [["Yb", "3a", 0, 0, 0], ["Hg", "3b", 0, 0, 0.5], ["O", "6c", 0, 0, 0.3869]], "relaxed_in": "r²SCAN", "starting_structure": "a calculated one from the Alexandria database"}, "ground_state": {"method": "r²SCAN", "program": "dft", "energy_above_hull_meV_per_atom": 193, "band_gap_eV": 0.0, "band_gap_with_spin_orbit_eV": 0.0, "magnetic_order": "antiferromagnetic"}, "notes_on_the_results": {"notes": ["The remaining notes are on the crystal's structure and ground state.", "With an open 4f shell on Yb, the crystal may really have a gap: in our tests r²SCAN left none in NaYbS₂, to which HSE06 gave 2.2 eV."]}, "run_times": {"this_property": ["HSE06 single point with band energies (16 atoms, 60 k-points, bands at 13 k-points, spin-polarised): 19 min on 16 vCPUs (AMD EPYC)."]}}